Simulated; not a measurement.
{"formula": "Lu8CoIn3", "space_group": "P6_3mc", "property": "Bader charges", "method": {"name": "r²SCAN, with Bader's analysis of the density", "program": "our DFT code", "known_error": "In our tests on over 100 crystals, our DFT code's and VASP's mean charges of an element differed by 0.01 e in the median, and by about 0.3 e at most, in perchlorates, where our DFT code's match a calculation with all the electrons."}, "notes": ["Sites are numbered by element in the order of the structure's list, and are given only where an element's atoms differ by 0.05 e or more.", "A Bader charge is not an oxidation state: in a salt it's usually smaller, and in an alloy it also counts how the atoms share the space.", "Our own script averages the atoms' charges, and gives any maximum of the density on a bond between two like atoms of a non-metal or metalloid to those atoms.", "Electrons between the atoms, as in an electride, count as an atom's unless the density has a maximum there."], "caution": "The crystal's structure or ground state is in some doubt; see the notes after the results.", "structure": {"cell": {"a": 10.062, "c": 6.828}, "sites": [["Lu", "2a", 0, 0, 0], ["Lu", "2b", "1/3", "2/3", 0.0982], ["Lu", "6c", 0.179, 0.821, 0.7793], ["Lu", "6c", 0.4657, 0.5343, 0.4874], ["Co", "2b", "1/3", "2/3", 0.712], ["In", "6c", 0.1628, 0.8372, 0.2403]], "relaxed_in": "r²SCAN", "starting_structure": "a calculated one from the Materials Project"}, "values": {"mean_charges_e": {"Lu": 1.19, "Co": -2.87, "In": -2.22}, "charges_of_unlike_sites_e": {"Lu1": 1.29, "Lu2": 1.18, "Lu3": 1.16, "Lu4": 1.2}, "mean_basin_volumes_Å3": {"Lu": 19.0, "Co": 30.9, "In": 38.8}}, "ground_state": {"method": "r²SCAN", "program": "our DFT code", "energy_above_hull_meV_per_atom": 0, "magnetic_order": "antiferromagnetic", "kind_of_order_is_decided_in_this_method": false}, "notes_on_the_results": {"notes": ["The remaining notes are on the crystal's structure and ground state.", "The magnetic order is undecided, since the lowest states are too close to rank with confidence. DFT often gives a metal weak moments that the real one lacks, so this one's may not be real."]}, "run_times": {"this_property": ["Our DFT code, r²SCAN single point with Bader charges (48 atoms, 100 k-points, spin-polarised): 46 min on 16 vCPUs (AMD EPYC)."]}}